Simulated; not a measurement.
{"property": "core-level binding energies and their shifts (XPS)", "surface": "bare AlN(10-10)", "species": "GaMe3 (trimethylgallium), after a reaction on the surface. It is split into CH3Ga (bonded to the surface's Al and N) and 2 × CH3 (bonded to the surface's Al). Within the adsorbate 2 Ga–C bonds opened.", "structure_from": "r²SCAN+rVV10 in our DFT code relaxed it, after a search with a learned potential. That search was for the whole adsorbate and met this product on the way, so other products may lie lower, and the barrier to it wasn't calculated. In that functional it lies at -2.61 eV from the clean slab and the free adsorbate.", "series": ["Core levels of the products of the adsorption of the compounds MMe3 on bare AlN(10-10), changing the central atom M", "Core levels of the products of the adsorption of GaMe3 on the bare nonpolar faces of hexagonal semiconductors, changing the compound", "Core levels of the products of the adsorption of GaMe3 on AlN(10-10), changing how the surface is ended"], "slab": "The slab was cut from the bulk crystal, with 4 bilayers and a bare, relaxed back. The lowest 2 are held. Here its cell has 48 Al, 48 N, Ga, 3 C and 9 H in all, on 0.93 nm², which makes 1.08 of the added species per nm².", "definition": "A binding energy is the energy that takes one electron out of that atom's core shell, with the other electrons relaxed and the nuclei held, as in the main line of an X-ray photoelectron spectrum (XPS). It counts from the clean face's vacuum level, with the substrate's own lines held where they are on the clean face, as spectra are aligned in practice. A measured spectrum counts from the sample's Fermi level, and so lies several eV lower, so it's the distances between the lines here, the substrate's included, that compare with one. A shift is this line less the other, so that a positive one is a higher binding energy. Its initial-state part is the change in the depth of the shell's Kohn–Sham level without a hole, and its final-state part is the rest, which is negative where the hole is better screened. Satellites, multiplets and vibrations are left out.", "method": "Plane-wave PAW DFT in VASP 6.6.1, in r²SCAN, HSE06 and PBEsol, all on that one structure, with a cutoff of 450 eV, real-space projectors, Gaussian smearing of 0.05 eV, the Γ point, and the Coulomb kernel cut off across the vacuum. The PAW files are Al_GW, N_GW, Ga_d, C and H. Each energy is the difference of two self-consistent total energies, with and without the hole (ΔSCF). The hole is spherical and has no spin, and the rest of the core is frozen. The runs have no spin. The electron leaves the slab. Our own classical correction turns the thin slab, with a hole in every cell, into a thick solid with one hole. It treats the hole as a charge in a layered dielectric (after Komsa and Pasquarello, Phys. Rev. Lett. 110, 095505, 2013), whose permittivity is the slab's own answer to a field in r²SCAN. With a hole the bands' fillings are held, with few or no empty bands, so VASP's warnings of too few bands and of their order are expected. The energy is minimised until a step gains under 3 meV, or for at most 16 steps (twice, if those still gain over 30), in PBEsol from the ground state's orbitals, and then in each other functional from the last one's. That aims at the state which grows out of the ground state, though where the hole pulls an empty level down, electrons can drift into it. Charges are Bader's, from critic2, and count the hole's own. They're only a rough guide to a shift, since a hole makes its atom's basin swell, and the border between two atoms of one element moves easily. So a species' gain of Bader electrons overstates what the hole draws from the slab, most of all where its atom is bonded to the surface. A bond here is a distance within about 0.4 Å of the sum of two covalent radii.", "scale": "The calculation gives only differences, so each functional is made to match one measured line of each element, which no shift depends on: Ga 2p3/2 at 1116.4 eV from the Fermi level in gallium (as given by the X-Ray Data Booklet), with HSE06 made to match r²SCAN on GaMe3 gas instead; C 1s at 290.84 eV in CH4 gas (as given by Wang and Chong, 2025); Al 2p3/2 at 72.7 eV from the Fermi level in aluminium (as given by Preobrajenski et al., 2021), with HSE06 made to match r²SCAN on AlCl3 gas instead; N 1s at 405.52 eV in NH3 gas (as given by Jana and Herbert, 2023). ", "known_errors": "Our lab check was on OH, water and small molecules on oxides, half of them on TiO₂. r²SCAN missed 14 measured shifts between two lines of one element in one sample by 0.30 eV on average, or 11% of their mean size (HSE06 by 0.31 eV and PBEsol by 0.29 eV), and by 1.1 at most, and had the right sign in 14 of the 14 of 0.2 eV or more. It missed 4 distances between lines of unlike elements by 0.34 eV on average, or 0.16% (HSE06 by 0.26 eV and PBEsol by 0.53 eV), and by 0.5 at most. That met our own marks. It had no case like this one, with such a species on this sort of substrate, so these values' errors may be larger. The scale of Ga and Al is set in a metallic crystal, and carries over to other materials less well. On such scales r²SCAN's binding energies of gases were off from measurements by -0.1 to +0.1 eV for Sn, -1.2 to -0.3 eV for Ti, -1.1 to -0.3 eV for Cr, +0.3 to +0.4 eV for Fe and +0.2 to +0.9 eV for Co (at most 0.3%), and no other element was tested. A distance between such a line and another element's has that error too, and shifts between like compounds should be surer. On the molecules by which we chose the PAW files, r²SCAN's shifts differed on average from those of all-electron PySCF, whose whole core relaxes, by 0.04 eV for Ga (2%; 4 molecules; 0.29 eV in the final-state part alone), 0.05 eV for C (1%; 10 molecules; 0.03 eV in the final-state part alone), 0.15 eV for Al (6%; 6 molecules; 0.09 eV in the final-state part alone) and 0.04 eV for N (1%; 8 molecules; 0.02 eV in the final-state part alone). In tests on a few insulators and semiconductors, a line moved by 0.03 eV on average and 0.16 at most with the holes twice as far apart, at the same coverage (21 holes, in PBEsol); by 0.03 eV on average and 0.10 at most with a thicker slab (9 holes, in PBEsol); by 0.01 eV on average and 0.08 at most with a finer k-mesh (15 holes, in PBEsol); by 0.03 eV on average and 0.13 at most with a cutoff of 600 eV and exact projectors (9 holes, in r²SCAN). Between our thin slabs of one compound, the distance of the substrate's own lines from each other varies by up to about 0.4 eV (0.7 in SrTiO₃). No shift of a surface species from a free molecule was checked against measurements, and such a one also has the error of the face's vacuum level. The lines are for this coverage, and include the field of the species in the other cells. In three PBEsol tests outside metals, a quarter of the coverage moved a line by 0.14 to 0.37 eV, or 14 to 27% of the species' change to the vacuum level. A line also depends on its structure: bonds 0.02 Å shorter moved one molecule's Hf 4f by 0.22 eV.", "substrate": {"about": "Its own lines are of a hole on one atom near the clean slab's middle, which is only 4 Å under its outermost atoms, moved by their initial-state shifts to the mean of that element's atoms there.", "binding_energy_eV": {"Al 2p3/2": {"r²SCAN": 77.53, "HSE06": 77.4, "PBEsol": 77.48}, "N 1s": {"r²SCAN": 401.11, "HSE06": 401.12, "PBEsol": 401.35}}, "electronic_permittivity_in_the_slab's_middle_in_r²SCAN": 4.4, "change_of_the_vacuum_level_from_the_clean_face's_in_r²SCAN_eV": -0.09}, "lines": [{"line": "Ga 2p3/2", "atom": "Ga1", "which_is": "Ga in CH3Ga, bonded to C, and to 2 N and Al of the surface", "atoms_like_it_with_itself": 1, "bond_lengths_ang": {"C": [1.93], "surface N": [1.96, 1.97], "surface Al": [2.49]}, "height_over_the_clean_face's_outermost_heavy_atom_ang": 1.4, "binding_energy_eV": {"r²SCAN": 1122.98, "HSE06": 1123.03, "PBEsol": 1122.82}, "shifts": [{"from": "free GaMe3's Ga bonded to 3 C", "eV": {"r²SCAN": -0.18, "HSE06": -0.13, "PBEsol": -0.25}, "initial-state_part_in_r²SCAN_eV": 1.3, "final-state_part_in_r²SCAN_eV": -1.48}], "in_r²SCAN": {"bader_charge_without_and_with_the_hole_e": [1.4, 1.62], "species'_gain_of_bader_electrons_with_the_hole": 0.43, "correction_for_the_hole's_images_already_included_eV": 3.58}}, {"line": "C 1s", "atom": "C2", "which_is": "C in CH3, bonded to 3 H, and to Al of the surface", "atoms_like_it_with_itself": 2, "bond_lengths_ang": {"H": [1.09, 1.1, 1.1], "surface Al": [1.99]}, "height_over_the_clean_face's_outermost_heavy_atom_ang": 2.1, "binding_energy_eV": {"r²SCAN": 287.79, "HSE06": 287.8, "PBEsol": 287.92}, "shifts": [{"from": "free GaMe3's C bonded to 3 H and Ga", "eV": {"r²SCAN": -1.78, "HSE06": -1.79, "PBEsol": -1.75}, "initial-state_part_in_r²SCAN_eV": -0.52, "final-state_part_in_r²SCAN_eV": -1.26}], "in_r²SCAN": {"bader_charge_without_and_with_the_hole_e": [-0.68, -1.35], "species'_gain_of_bader_electrons_with_the_hole": 0.19, "range_of_the_like_atoms'_initial-state_shifts_from_this_one_eV": [0.0, 0.12], "correction_for_the_hole's_images_already_included_eV": 3.7}}, {"line": "C 1s", "atom": "C3", "which_is": "C in CH3Ga, bonded to 3 H and Ga", "atoms_like_it_with_itself": 1, "bond_lengths_ang": {"H": [1.09, 1.09, 1.09], "Ga": [1.93]}, "height_over_the_clean_face's_outermost_heavy_atom_ang": 3.2, "binding_energy_eV": {"r²SCAN": 289.5, "HSE06": 289.52, "PBEsol": 289.57}, "shifts": [{"from": "free GaMe3's C bonded to 3 H and Ga", "eV": {"r²SCAN": -0.08, "HSE06": -0.07, "PBEsol": -0.1}, "initial-state_part_in_r²SCAN_eV": 1.24, "final-state_part_in_r²SCAN_eV": -1.32}], "in_r²SCAN": {"bader_charge_without_and_with_the_hole_e": [-0.37, -1.23], "species'_gain_of_bader_electrons_with_the_hole": 0.31, "correction_for_the_hole's_images_already_included_eV": 3.89}}, {"line": "Al 2p3/2", "atom": "Al4", "which_is": "surface Al bonded to 4 N, and to Ga of the species", "atoms_like_it_with_itself": 1, "bond_lengths_ang": {"N": [1.82, 1.87, 1.87, 1.89], "species Ga": [2.49]}, "height_over_the_clean_face's_outermost_heavy_atom_ang": -1.0, "binding_energy_eV": {"r²SCAN": 77.56, "HSE06": 77.44, "PBEsol": 77.48}, "shifts": [{"from": "the substrate's own line", "eV": {"r²SCAN": 0.02, "HSE06": 0.04, "PBEsol": 0.0}, "initial-state_part_in_r²SCAN_eV": -0.02, "final-state_part_in_r²SCAN_eV": 0.04}], "in_r²SCAN": {"bader_charge_without_and_with_the_hole_e": [2.4, 2.7], "correction_for_the_hole's_images_already_included_eV": 3.33}}, {"line": "N 1s", "atom": "N5", "which_is": "surface N bonded to 3 Al, and to Ga of the species", "atoms_like_it_with_itself": 2, "bond_lengths_ang": {"Al": [1.87, 1.9, 1.94], "species Ga": [1.96]}, "height_over_the_clean_face's_outermost_heavy_atom_ang": 0.1, "binding_energy_eV": {"r²SCAN": 401.24, "HSE06": 401.29, "PBEsol": 401.48}, "shifts": [{"from": "the substrate's own line", "eV": {"r²SCAN": 0.13, "HSE06": 0.16, "PBEsol": 0.13}, "initial-state_part_in_r²SCAN_eV": 0.24, "final-state_part_in_r²SCAN_eV": -0.11}], "in_r²SCAN": {"bader_charge_without_and_with_the_hole_e": [-2.18, -1.66], "range_of_the_like_atoms'_initial-state_shifts_from_this_one_eV": [0.0, 0.05], "correction_for_the_hole's_images_already_included_eV": 3.43}}, {"line": "Al 2p3/2", "atom": "Al6", "which_is": "surface Al bonded to 3 N, and to C of the species", "atoms_like_it_with_itself": 2, "bond_lengths_ang": {"N": [1.9, 1.9, 1.95], "species C": [1.99]}, "height_over_the_clean_face's_outermost_heavy_atom_ang": 0.1, "binding_energy_eV": {"r²SCAN": 77.49, "HSE06": 77.38, "PBEsol": 77.44}, "shifts": [{"from": "the substrate's own line", "eV": {"r²SCAN": -0.04, "HSE06": -0.02, "PBEsol": -0.04}, "initial-state_part_in_r²SCAN_eV": -0.15, "final-state_part_in_r²SCAN_eV": 0.11}], "in_r²SCAN": {"bader_charge_without_and_with_the_hole_e": [2.37, 2.56], "correction_for_the_hole's_images_already_included_eV": 3.43}}], "agreement_of_the_functionals": {"shifts_whose_sign_they_agree_on": 3, "shifts_whose_sign_they_disagree_on": 0, "other_shifts_within_0.1_eV_of_zero_in_one_or_more": 3, "their_mean_span": "0.05 eV, or 13% of the shifts' mean size"}, "clean_face's_top_atoms'_binding_energies_in_r²SCAN_eV": ["N bonded to 3 Al, 0.0 Å deep: 400.17", "Al bonded to 3 N, 0.2 Å deep: 78.31", "Al bonded to 4 N, 0.8 Å deep: 77.14", "N bonded to 4 Al, 0.8 Å deep: 401.69"], "structure": {"about": "In Å, with z along the outward normal. The atoms with lines are numbered, and the rest of the species and the slab's nearest atoms follow.", "cell_ang": [[10.556, 0.0, 0.0], [-4.685, 8.773, 0.0], [0.0, 0.0, 23.0]], "atoms": ["Ga1 0.00 0.00 0.00", "C2 2.73 -1.45 0.62", "C3 -0.36 0.63 1.79", "Al4 -0.18 0.40 -2.45", "N5 -1.17 -0.76 -1.38", "Al6 2.37 -1.10 -1.30", "C -0.29 -2.91 0.64", "H -1.33 -3.00 0.99", "H 0.20 -2.22 1.33", "H 0.21 -3.87 0.78", "H 2.17 -0.90 1.38", "H 3.78 -1.19 0.81", "H 2.64 -2.52 0.86", "H -0.92 1.57 1.73", "H -0.96 -0.10 2.32", "H 0.57 0.81 2.32", "N 0.10 -0.13 -4.17", "N 1.33 0.55 -1.35", "N -1.07 2.06 -2.32", "Al -2.88 -1.07 -2.15", "N 1.26 -2.29 -2.26", "N 3.99 -0.84 -2.27", "Al -0.36 -2.53 -1.31", "N -3.62 3.53 -1.46", "N -0.88 5.00 -1.47", "Al -1.57 -0.33 -4.97", "Al 1.19 1.14 -4.97", "Al 1.00 -1.81 -4.07", "Al -2.54 4.82 -2.21", "Al 0.22 6.27 -2.18", "Al 2.53 1.82 -2.14", "Al -1.38 2.65 -4.15", "N -3.80 0.59 -2.26", "Al 5.02 0.51 -1.62", "N -2.63 -1.55 -4.03", "N -1.47 -3.76 -2.25", "Al 3.69 -0.33 -4.07", "Al -2.80 2.01 -1.68", "Al -0.07 3.47 -1.68", "N -3.99 -2.31 -1.41"]}, "run_times": ["the ground state of a slab in VASP, in PBEsol and then r²SCAN and then HSE06, with its answer to a field (109 atoms): 728 s on 16 vCPUs (AMD EPYC).", "a core hole of a slab in VASP, in PBEsol and then r²SCAN and then HSE06, 6 runs (109 atoms): 319 to 420 s each on 16 vCPUs (AMD EPYC)."]}